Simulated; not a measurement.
{"series": "The ions of RhBr(CO)ₙ, in the gas", "what_changes": "the number of CO ligands, n", "about": "These values are gathered from the members' own records, and the series may have further members that aren't given here. A pair of members is compared in the methods that have both. The methods disagree on it if two put it in opposite orders, each by more than any stated margin, and it's otherwise too close to tell if one is within that margin. Signs are counted likewise. A percentage is null where the mean size is within the margin. Agreement between methods doesn't show that they're right.", "quantities": [{"quantity": "the vertical ionisation energy, in eV", "methods_and_checks": ["Single points in PySCF, in a triple-zeta basis with diffuse functions (quadruple zeta for CCSD(T)), on ωB97X-D3(BJ) structures, with a shared spin–orbit shift and, unless the value is vertical, zero-point energy. A member may never have been made. The check that follows covers only the members that are marked as within it. On 24 measured vertical ionisation energies of transition metals' compounds (d⁰ and d¹⁰ halides and oxides, metallocenes and two carbonyls), ωB97M-V is off by a mean of 0.22 eV (2.3%), which passes the limit of 5% that was set beforehand, as do its trends."], "members": [{"member": "RhBr", "note": "The spin–orbit shift, which is only rough for a transition metal's ions, is 0.16 eV for this value.", "ωB97M-V": 8.8, "PBE0-D3(BJ)": 8.69, "r²SCAN-D4": 8.59, "B2GP-PLYP-D3(BJ)": 8.83, "CCSD(T)": 8.78}, {"member": "RhBr(CO)", "ωB97M-V": 9.16, "PBE0-D3(BJ)": 9.18, "r²SCAN-D4": 9.2, "B2GP-PLYP-D3(BJ)": 9.23, "CCSD(T)": 9.24}, {"member": "RhBr(CO)2", "ωB97M-V": 9.37, "PBE0-D3(BJ)": 9.34, "r²SCAN-D4": 9.29, "B2GP-PLYP-D3(BJ)": 9.58, "CCSD(T)": 9.49}, {"member": "RhBr(CO)3", "ωB97M-V": 9.12, "PBE0-D3(BJ)": 9.13, "r²SCAN-D4": 9.11, "B2GP-PLYP-D3(BJ)": 9.35, "CCSD(T)": 9.23}], "agreement": {"margin": 0.05, "all methods": {"on_each_member's_sign": {"agree": 4, "disagree": 0}, "on_each_pair's_order": {"agree": 5, "disagree": 1}}, "PBE0-D3(BJ) against ωB97M-V": {"on_each_member's_sign": {"agree": 4, "disagree": 0}, "on_each_pair's_order": {"agree": 5, "disagree": 0, "too_close_to_tell": 1}, "mean_difference": -0.0275, "mean_absolute_difference_as_percent_of_the_mean_size": 0.5, "mean_absolute_difference_in_changes_between_members_as_percent_of_their_mean_size": 24.6}, "r²SCAN-D4 against ωB97M-V": {"on_each_member's_sign": {"agree": 4, "disagree": 0}, "on_each_pair's_order": {"agree": 5, "disagree": 0, "too_close_to_tell": 1}, "mean_difference": -0.065, "mean_absolute_difference_as_percent_of_the_mean_size": 0.9, "mean_absolute_difference_in_changes_between_members_as_percent_of_their_mean_size": 46.9}, "B2GP-PLYP-D3(BJ) against ωB97M-V": {"on_each_member's_sign": {"agree": 4, "disagree": 0}, "on_each_pair's_order": {"agree": 5, "disagree": 0, "too_close_to_tell": 1}, "mean_difference": 0.135, "mean_absolute_difference_as_percent_of_the_mean_size": 1.5, "mean_absolute_difference_in_changes_between_members_as_percent_of_their_mean_size": 42.3}, "CCSD(T) against ωB97M-V": {"on_each_member's_sign": {"agree": 4, "disagree": 0}, "on_each_pair's_order": {"agree": 5, "disagree": 0, "too_close_to_tell": 1}, "mean_difference": 0.0725, "mean_absolute_difference_as_percent_of_the_mean_size": 0.9, "mean_absolute_difference_in_changes_between_members_as_percent_of_their_mean_size": 25.7}}}, {"quantity": "the adiabatic ionisation energy, in eV", "methods_and_checks": ["Single points in PySCF, in a triple-zeta basis with diffuse functions (quadruple zeta for CCSD(T)), on ωB97X-D3(BJ) structures, with a shared spin–orbit shift and, unless the value is vertical, zero-point energy. A member may never have been made. Each ion has the lowest form that any start reached. Other isomers weren't searched for, and may lie lower. The check that follows covers only the members that are marked as within it. On 23 measured adiabatic ionisation energies of transition metals' compounds (small oxides, carbonyls, Cp compounds and three monofluorides), ωB97M-V is off by a mean of 0.22 eV (2.9%), which passes the limit of 5% that was set beforehand, as do its trends."], "members": [{"member": "RhBr", "note": "The spin–orbit shift, which is only rough for a transition metal's ions, is 0.16 eV for this value.", "ωB97M-V": 8.78, "PBE0-D3(BJ)": 8.65, "r²SCAN-D4": 8.55, "B2GP-PLYP-D3(BJ)": 8.74, "CCSD(T)": 8.72}, {"member": "RhBr(CO)", "note": "In r²SCAN-D4, RhBr(CO)⁺ slid away from the electronic state that it started in.", "ωB97M-V": 8.93, "PBE0-D3(BJ)": 8.98, "r²SCAN-D4": 8.82, "B2GP-PLYP-D3(BJ)": 9.0, "CCSD(T)": 8.94}, {"member": "RhBr(CO)2", "ωB97M-V": 9.04, "PBE0-D3(BJ)": 9.11, "r²SCAN-D4": 9.16, "B2GP-PLYP-D3(BJ)": 9.42, "CCSD(T)": 9.22}, {"member": "RhBr(CO)3", "ωB97M-V": 8.85, "PBE0-D3(BJ)": 8.92, "r²SCAN-D4": 8.97, "B2GP-PLYP-D3(BJ)": 9.25, "CCSD(T)": 9.02}], "agreement": {"margin": 0.05, "all methods": {"on_each_member's_sign": {"agree": 4, "disagree": 0}, "on_each_pair's_order": {"agree": 5, "disagree": 1}}, "PBE0-D3(BJ) against ωB97M-V": {"on_each_member's_sign": {"agree": 4, "disagree": 0}, "on_each_pair's_order": {"agree": 6, "disagree": 0}, "mean_difference": 0.015, "mean_absolute_difference_as_percent_of_the_mean_size": 0.9, "mean_absolute_difference_in_changes_between_members_as_percent_of_their_mean_size": 72.1}, "r²SCAN-D4 against ωB97M-V": {"on_each_member's_sign": {"agree": 4, "disagree": 0}, "on_each_pair's_order": {"agree": 5, "disagree": 1}, "mean_difference": -0.025, "mean_absolute_difference_as_percent_of_the_mean_size": 1.6, "mean_absolute_difference_in_changes_between_members_as_percent_of_their_mean_size": 148.8}, "B2GP-PLYP-D3(BJ) against ωB97M-V": {"on_each_member's_sign": {"agree": 4, "disagree": 0}, "on_each_pair's_order": {"agree": 5, "disagree": 1}, "mean_difference": 0.203, "mean_absolute_difference_as_percent_of_the_mean_size": 2.5, "mean_absolute_difference_in_changes_between_members_as_percent_of_their_mean_size": 189.5}, "CCSD(T) against ωB97M-V": {"on_each_member's_sign": {"agree": 4, "disagree": 0}, "on_each_pair's_order": {"agree": 5, "disagree": 1}, "mean_difference": 0.075, "mean_absolute_difference_as_percent_of_the_mean_size": 1.2, "mean_absolute_difference_in_changes_between_members_as_percent_of_their_mean_size": 102.3}}}, {"quantity": "the adiabatic electron affinity, in eV", "methods_and_checks": ["Single points in PySCF, in a triple-zeta basis with diffuse functions (quadruple zeta for CCSD(T)), on ωB97X-D3(BJ) structures, with a shared spin–orbit shift and, unless the value is vertical, zero-point energy. A member may never have been made. Each ion has the lowest form that any start reached. Other isomers weren't searched for, and may lie lower. The check that follows covers only the members that are marked as within it. On 36 measured adiabatic electron affinities of transition metals' compounds (mostly oxides and carbonyls, with only two halides), ωB97M-V is off by a mean of 0.20 eV (9.8%), which passes the limit of 12% that was set beforehand, as do its trends."], "members": [{"member": "RhBr", "note": "In the reference determinant of CCSD(T), RhBr⁻ is a mixture of spins (⟨S²⟩ is 1.49, against 0.75 for a pure doublet), which makes CCSD(T) less sure.", "ωB97M-V": 1.59, "PBE0-D3(BJ)": 1.55, "r²SCAN-D4": 1.68, "B2GP-PLYP-D3(BJ)": 1.67, "CCSD(T)": 1.64}, {"member": "RhBr(CO)", "ωB97M-V": 2.79, "PBE0-D3(BJ)": 2.75, "r²SCAN-D4": 2.85, "B2GP-PLYP-D3(BJ)": 3.14, "CCSD(T)": 3.01}, {"member": "RhBr(CO)2", "ωB97M-V": 2.25, "PBE0-D3(BJ)": 2.32, "r²SCAN-D4": 2.42, "B2GP-PLYP-D3(BJ)": 2.5, "CCSD(T)": 2.37}, {"member": "RhBr(CO)3", "ωB97M-V": 1.52, "PBE0-D3(BJ)": 1.7, "r²SCAN-D4": 1.91, "B2GP-PLYP-D3(BJ)": 1.78, "CCSD(T)": 1.58}], "agreement": {"margin": 0.05, "all methods": {"on_each_member's_sign": {"agree": 4, "disagree": 0}, "on_each_pair's_order": {"agree": 5, "disagree": 1}}, "PBE0-D3(BJ) against ωB97M-V": {"on_each_member's_sign": {"agree": 4, "disagree": 0}, "on_each_pair's_order": {"agree": 5, "disagree": 1}, "mean_difference": 0.0425, "mean_absolute_difference_as_percent_of_the_mean_size": 4.0, "mean_absolute_difference_in_changes_between_members_as_percent_of_their_mean_size": 17.2}, "r²SCAN-D4 against ωB97M-V": {"on_each_member's_sign": {"agree": 4, "disagree": 0}, "on_each_pair's_order": {"agree": 5, "disagree": 1}, "mean_difference": 0.177, "mean_absolute_difference_as_percent_of_the_mean_size": 8.7, "mean_absolute_difference_in_changes_between_members_as_percent_of_their_mean_size": 23.9}, "B2GP-PLYP-D3(BJ) against ωB97M-V": {"on_each_member's_sign": {"agree": 4, "disagree": 0}, "on_each_pair's_order": {"agree": 5, "disagree": 1}, "mean_difference": 0.235, "mean_absolute_difference_as_percent_of_the_mean_size": 11.5, "mean_absolute_difference_in_changes_between_members_as_percent_of_their_mean_size": 18.3}, "CCSD(T) against ωB97M-V": {"on_each_member's_sign": {"agree": 4, "disagree": 0}, "on_each_pair's_order": {"agree": 6, "disagree": 0}, "mean_difference": 0.112, "mean_absolute_difference_as_percent_of_the_mean_size": 5.5, "mean_absolute_difference_in_changes_between_members_as_percent_of_their_mean_size": 12.8}}}, {"quantity": "the peak of the total cross section for ionisation by electrons, in Å²", "methods_and_checks": ["The binary-encounter-Bethe (BEB) model, on PySCF's Hartree–Fock orbitals with its threshold moved to DFT's ionisation energy, or on G₀W₀'s levels from ωB97X-D3(BJ). Both have core potentials beyond Ne. On 1 measured peak cross section of a transition metal's compound, BEB on Hartree–Fock's levels is off by 0.30 Å² (2.0%), but that is too few to judge."], "members": [{"member": "RhBr", "BEB on Hartree–Fock's levels": 10.3, "BEB on G₀W₀'s levels": 11.5}, {"member": "RhBr(CO)", "BEB on Hartree–Fock's levels": 11.7, "BEB on G₀W₀'s levels": 13.3}, {"member": "RhBr(CO)2", "BEB on Hartree–Fock's levels": 13.8, "BEB on G₀W₀'s levels": 15.9}, {"member": "RhBr(CO)3", "BEB on Hartree–Fock's levels": 16.3, "BEB on G₀W₀'s levels": 19.0}], "agreement": {"BEB on G₀W₀'s levels against BEB on Hartree–Fock's levels": {"on_each_member's_sign": {"agree": 4, "disagree": 0}, "on_each_pair's_order": {"agree": 6, "disagree": 0}, "mean_difference": 1.9, "mean_absolute_difference_as_percent_of_the_mean_size": 14.6, "mean_absolute_difference_in_changes_between_members_as_percent_of_their_mean_size": 24.9}}}, {"quantity": "the mean static electronic polarisability, in Å³", "methods_and_checks": ["ωB97M-V without its VV10 term, in PySCF, with all electrons in x2c-TZVPPall and diffuse functions. The polarisability is the electronic part alone, from the dipole in small static fields. The check that follows covers only the members that are marked as within it. On 16 measured polarisabilities (of hydrides, halides, three metallocenes and OsO4), ωB97M-V is off by a mean of 0.31 Å³ (3.6%), which passes the limit of 6% that was set beforehand, as do its trends."], "members": [{"member": "RhBr", "ωB97M-V": 9.38}, {"member": "RhBr(CO)", "ωB97M-V": 11.1}, {"member": "RhBr(CO)2", "ωB97M-V": 13.1}, {"member": "RhBr(CO)3", "ωB97M-V": 15.1}]}]}